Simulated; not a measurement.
{"film": "amorphous In–Zn oxide (In:Zn = 1:1)", "defect": "an added O₂ molecule", "series": "O₂ molecules in amorphous In–Zn oxide (In:Zn = 1:1), from site to site", "method": "Plane-wave PAW DFT in our DFT code, at the one k-point (¼, ¼, ¼) and at the film's own fixed lattice. r²SCAN found the structures, with the middle of a smooth cutoff at 330 eV in the searches and then at 540 eV. HSE06, DD-PBE0 and HISS are single points at those structures, at 510 eV. DD-PBE0 has 1/ε∞ = 0.248 of exact exchange, by the film's calculated ε∞, and HISS is a double range-separated hybrid. An even number of electrons was relaxed without spin, and then tested for a lower magnetic state in r²SCAN, but not in the hybrids. \"HSE06, relaxed\" is no single point, but has each structure converged again in HSE06. At each charge DFT relaxed starting structures about the site. Where a first round of those gave a form of the wanted sort, with an even number of electrons, a learned potential proposed more. The lowest form of that sort was taken, which needn't be the lowest in the cell. Where hops were searched, it then settled, step by step, into any lower minimum that it reaches with its charge kept, either over less than 0.2 eV or, if that minimum is no hop away, by a way no higher than its lowest hop. The film wasn't annealed about it. The two added O stay bonded: as a molecule at 0, a superoxide at −1 and a peroxide at −2. Unlike other even forms, the molecule was relaxed with spin, as a triplet, and has to keep at least 1.4 of its spin of 2 on its own atoms. Two separate added O may lie lower, and so may the charge −4, as two oxide ions. The first starts lay within about 3.5 Å of the chosen O, and were followed wherever they relaxed to. No dispersion correction was added, which would lower a molecule's energy in the film. Its turning and rattling are treated as harmonic vibrations, which is crude in a wide void. A formation energy has the Fermi level at the same method's conduction edge, counts O from ½O₂ at rest, and has Kumagai and Oba's correction for a charge's images. A level (q/q′) is the Fermi level at which those charges' lowest forms tie. Unless they say otherwise, levels are counted from the same method's conduction edge in the perfect cell, with its atoms at rest, so a positive one is in the band. The valence edge is that cell's highest filled level, and a level under it means that the holes would rather be in the band. Two charges' forms may lie at different places, and what is calculated from both then includes the energy of that move. The edges are from a 2×2×2 mesh through Γ. Electrons that spread over more than a quarter of the atoms are the band's, and give no value. Atoms' charges and spins, lengths and harmonic wavenumbers are r²SCAN's, the last with all but the defect's own atoms held. A free energy adds the ideal gases, those atoms' modes and an O₂'s spin states, less the chosen O's three modes for each O of the film that those atoms include or replace, and no other change in the film's vibrations or edges. To see whether the glass itself had relaxed, each of r²SCAN's forms was undone and relaxed, which can miss a gain. A form one hop away wasn't, and may include one. It's the end of a hop that was recorded, and others may end lower. In, Ga and Zn count as bonded to O, F or N within 2.65, 2.35 and 2.5 Å, and to Cl within 0.35 more. Two anions are bonded within 2.1 Å, or 2.3 with Cl. A metal's count of O leaves out an added O₂. Its bond to O is broken or made if it passes that length by 0.15 Å on both sides. Coordinates are in Å from the middle of the defect's anions, or from the O that has most of a lone hole, as are a form's distances to the chosen site and to other forms. The film's change leaves out any atom that is added or taken out, with its bonds.", "film's_making": "The film is modelled by 7 cubic, periodic and stoichiometric cells of 162 atoms, with no surface and no hydrogen of their own. A learned potential cooled each from a melt, at 10 K/ps from 1,900 to 700 K, at no pressure. 5 more of this film's cells were dropped for beginning to crystallise. r²SCAN relaxed the cells to zero pressure, though a cube keeps a shear stress of about 1 GPa, and aged them: it put a vacancy (neutral, and +2) or a proton at each O, or a hydride beside each metal atom, relaxed, undid that and relaxed again, and kept any form that was over 0.04 eV lower with no O–O or metal–metal bond. A wider search can still find lower ones. A sputtered or ALD film isn't made so, and its structure may differ.", "known_errors": "At 30 sites of ten such defects in three compositions, r²SCAN's search was repeated with up to twice the starts and other random shakes. Of their 55 forms, 51 kept their energy within 0.05 eV. The other four differed by 0.3 to 0.5 eV (20 to 35% of r²SCAN's mean gap), two each way, so a search can miss a lower form. In cells four times as large, relaxed again in r²SCAN at the lower cutoff and with no new search, 55 formation energies moved by 0.13 eV, and 39 levels by 0.12 (root mean squares; both about 9% of that gap). Those of charged added O, of two holes and of two trapped electrons moved by up to 0.5. At the same structures, 16 r²SCAN levels differed in VASP by 0.04 eV, and 47 formation energies by 0.08 (root mean squares; 3 and 6% of that gap). From each method's conduction edge, 27 two-electron levels of added O, and of N, F or Cl in an O's place, lay on average 0.60 eV higher in r²SCAN than in the RPA with G₀W₀'s edge, and 0.42 higher in HSE06 (20 and 14% of G₀W₀'s gap). DD-PBE0's and HISS's differed from the RPA's by 2 and 4% of it (root mean squares).", "lab_check": "No energy or level of this defect in an amorphous film was compared with a measurement, so those and their trends with composition are unchecked. We found no sound measured energy of a peroxide of In, Ga or Zn. In crystals, the enthalpies of making Li₂O₂, SrO₂ and BaO₂ from their metals' oxides and O₂ were compared with measured ones, at 298 K and with r²SCAN's harmonic modes. HSE06's were too high by 0.29 eV for each added O (a root mean square; 49% of their size), which misses our bar of 0.2 eV, DD-PBE0's by 49%, HISS's by 41% and r²SCAN's by 27%. HSE06's changes between metals were off by 17% of the measured changes, within our bar of 50%. HSE06's gap of amorphous InGaZnO₄ is 21% under measured ones, and DD-PBE0's and HISS's are 8 to 9% over.", "cell": {"atoms": "In36 Zn36 O90", "side_Å": 12.68, "film's_density_g/cm³": 6.32}, "site": "cell 3, site 82, an O that was chosen beside its cell's widest void", "cell's_gap_eV": {"r²SCAN": 0.83, "HSE06": 1.87, "DD-PBE0": 2.53, "HISS": 2.76, "HSE06, relaxed": 1.94}, "calculated_static_permittivity_in_the_correction": 14.6, "charges": [{"charge": "0", "starting_structures": "22, of which 10 shared their charge with a band, or had another spin on the molecule", "it_is": "a triplet O₂ molecule", "bonds": ["O–O at 1.240 Å"], "its_anions": [{"atom": "O", "its_metals_(and_how_many_O_each_has)": "Zn at 2.30 Å (4 O), In at 2.46 Å (5 O)", "Bader_charge_e": -0.28, "spin": 0.65}, {"atom": "O", "its_metals_(and_how_many_O_each_has)": "Zn at 2.47 Å (4 O)", "Bader_charge_e": -0.07, "spin": 0.86}], "from_the_chosen_site_Å": 2.44, "film's_change": {"furthest_move": "Zn by 1.22 Å", "move_over_0.5_Å": "1 Zn and 1 O", "bonds_broken": "1 In–O and 3 Zn–O", "bonds_made": "3 Zn–O"}, "atoms_within_3.5_Å_xyz": "O -0.54 0.21 0.22; O 0.54 -0.21 -0.22; O -0.50 0.50 -2.47; Zn -2.28 -1.28 0.52; O -0.45 -2.16 1.49; O 2.20 -0.47 1.44; Zn 0.34 -2.67 -0.26; Zn -1.50 1.86 -1.49; O 1.50 2.32 -0.68; O -1.50 -2.23 -0.96; Zn 2.35 1.39 0.89; Zn 1.32 1.24 -2.24; In -1.17 1.45 2.25; O -1.67 2.49 0.35; O 2.04 -2.11 -0.91; O 0.77 2.29 2.07; In 0.99 -1.20 2.87; O -2.58 -0.12 2.06; In -1.31 -1.41 -2.90", "its_own_atoms'_wavenumbers_cm⁻¹": [1314, 311, 282, 226, 211, 176], "formation_energy_eV": {"r²SCAN": 1.16, "HSE06": 1.86, "DD-PBE0": 1.85, "HISS": 1.83, "HSE06, relaxed": 1.79}, "to_add_for_a_free_energy_eV": {"against": "0.2 bar of O₂", "100 °C": 0.69}}, {"charge": "−1", "starting_structures": "14, of which 3 shared their charge with a band, or had another spin on the molecule", "it_is": "a superoxide ion", "bonds": ["O–O at 1.349 Å"], "its_anions": [{"atom": "O", "its_metals_(and_how_many_O_each_has)": "Zn at 1.99 Å (4 O), Zn at 2.09 Å (4 O)", "Bader_charge_e": -0.49, "spin": 0.37}, {"atom": "O", "its_metals_(and_how_many_O_each_has)": "Zn at 2.32 Å (4 O), In at 2.41 Å (5 O)", "Bader_charge_e": -0.42, "spin": 0.41}], "from_the_chosen_site_Å": 3.14, "film's_change": {"furthest_move": "O by 0.37 Å"}, "atoms_within_3.5_Å_xyz": "O -0.59 -0.07 -0.33; O 0.59 0.07 0.33; Zn -1.57 -1.52 0.60; Zn -0.59 1.63 -1.53; In -0.38 1.27 2.18; Zn 2.13 0.22 -1.41; O -0.86 2.42 0.33; O 0.54 0.30 -2.58; O 0.26 -2.30 1.50; O -0.73 -2.57 -0.97; O -1.84 -0.28 2.17; Zn 1.12 -2.66 -0.24; O 2.26 2.06 -0.66; In -0.46 -1.54 -2.87; O 2.67 -1.76 -1.00; O 2.97 -0.55 1.49; O 1.55 2.22 2.13", "its_own_atoms'_wavenumbers_cm⁻¹": [1065, 487, 312, 264, 235, 159], "highest_filled_Kohn–Sham_level,_where_it's_over_the_valence_edge_and_lies_at_the_defect,_from_the_conduction_edge_eV": {"r²SCAN": -0.45, "HSE06": -1.65, "DD-PBE0": -2.32, "HSE06, relaxed": -1.52}, "formation_energy_eV": {"r²SCAN": 0.94, "HSE06": 1.37, "DD-PBE0": 1.05, "HISS": 0.85, "HSE06, relaxed": 1.29}, "of_which_the_images'_correction_in_r²SCAN_eV": 0.09, "to_add_for_a_free_energy_eV": {"against": "0.2 bar of O₂", "100 °C": 0.72}}, {"charge": "−2", "starting_structures": "48", "it_is": "a peroxide ion", "bonds": ["O–O at 1.486 Å"], "its_anions": [{"atom": "O", "its_metals_(and_how_many_O_each_has)": "Zn at 1.98 Å (4 O), In at 2.13 Å (5 O)", "Bader_charge_e": -0.74}, {"atom": "O", "its_metals_(and_how_many_O_each_has)": "Zn at 2.17 Å (3 O), In at 2.21 Å (5 O), Zn at 2.35 Å (4 O)", "Bader_charge_e": -0.72}], "from_the_chosen_site_Å": 1.64, "film's_change": {"furthest_move": "O by 2.06 Å", "move_over_0.5_Å": "2 O and 2 Zn", "bonds_broken": "1 In–O and 4 Zn–O", "bonds_made": "1 In–O and 1 Zn–O"}, "its_own_atoms'_wavenumbers_cm⁻¹": [867, 531, 364, 333, 302, 243], "highest_filled_Kohn–Sham_level,_where_it's_over_the_valence_edge_and_lies_at_the_defect,_from_the_conduction_edge_eV": {"r²SCAN": -0.5, "HSE06, relaxed": -1.57}, "formation_energy_eV": {"r²SCAN": 0.48, "HSE06": 0.53, "DD-PBE0": -0.08, "HISS": -0.69, "HSE06, relaxed": 0.45}, "of_which_the_images'_correction_in_r²SCAN_eV": 0.26, "to_add_for_a_free_energy_eV": {"against": "0.2 bar of O₂", "100 °C": 0.77}}], "between_the_charges'_forms_in_r²SCAN_Å": {"0 and −1": 0.8, "0 and −2": 1.0, "−1 and −2": 1.6}, "levels_from_the_conduction_edge_eV": {"(0/−2)": {"r²SCAN": -0.34, "HSE06": -0.66, "DD-PBE0": -0.96, "HISS": -1.26, "HSE06, relaxed": -0.67}, "(0/−1)": {"r²SCAN": -0.22, "HSE06": -0.49, "DD-PBE0": -0.79, "HISS": -0.98, "HSE06, relaxed": -0.5}, "(−1/−2)": {"r²SCAN": -0.47, "HSE06": -0.83, "DD-PBE0": -1.13, "HISS": -1.54, "HSE06, relaxed": -0.84}}, "correlation_energy_U,_the_second_electron's_level_less_the_first's_eV": {"r²SCAN": -0.24, "HSE06": -0.34, "DD-PBE0": -0.34, "HISS": -0.56, "HSE06, relaxed": -0.33}, "stablest_of_these_charges_at_the_conduction_edge,_before_any_hop": {"r²SCAN": "−2", "HSE06": "−2", "DD-PBE0": "−2", "HISS": "−2", "HSE06, relaxed": "−2"}, "those_methods_agree_on_it": true, "notes": ["At charge 0, the film doesn't go back once the defect is undone, but in r²SCAN stays 0.20 eV over where it began.", "At charge −2, the film doesn't go back once the defect is undone, but in r²SCAN stays 0.39 eV over where it began."], "note_on_the_runs": "A run of rough relaxations has up to four, with the time of all and the steps of the longest.", "run_times": ["rough r²SCAN relaxations of a search, in our DFT code, 8 runs (162 to 164 atoms): 57 to 2,157 s each on 8 vCPUs (AMD EPYC, AMD EPYC 9755, Intel Xeon).", "rough r²SCAN relaxations of a search, in our DFT code, 32 runs (162 to 164 atoms): 46 to 952 s each on 4 vCPUs (AMD EPYC, Intel Xeon).", "relaxations with a learned potential, and not DFT (164 atoms): 8 s on one shared H100.", "r²SCAN relaxation and single point, in our DFT code (164 atoms): 502 s on 16 vCPUs (Intel Xeon).", "single points in HSE06, DD-PBE0, HISS, with the search for lower states, in our DFT code, 3 runs (164 atoms): 36 to 249 s each on one H100.", "HSE06 relaxation and single point, in our DFT code, 3 runs (164 atoms): 22 to 92 s each on one H100.", "r²SCAN force constants by finite differences, in our DFT code, 4 runs (162 to 164 atoms): 254 to 1,743 s each on 8 vCPUs (AMD EPYC, AMD EPYC 9755).", "r²SCAN relaxation and single point, in our DFT code, 5 runs (162 to 164 atoms): 192 to 602 s each on 8 vCPUs (AMD EPYC, AMD EPYC 9755).", "the molecule O₂ in each method, in our DFT code (2 atoms): 44 s on one H200.", "single points in HSE06, DD-PBE0, HISS, with the search for lower states, in our DFT code (162 atoms): 51 s on one H200.", "HSE06 relaxation and single point, in our DFT code (162 atoms): 19 s on one H200.", "single points in r²SCAN, HSE06, DD-PBE0, HISS, with the search for lower states, in our DFT code (162 atoms): 109 s on one H200.", "single points in HSE06, with the search for lower states, in our DFT code (162 atoms): 41 s on one H200."]}